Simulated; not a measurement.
{"material": "Hf₃Si₂ on GaSb(001)", "family": "semiconductors under one contact", "design": {"semiconductor": "GaSb", "face": "(001)", "contact": "Hf3Si2"}, "name": "Hf₃Si₂ on GaSb(001)", "semiconductor": "GaSb", "semiconductor_face": "(001)", "contact": "Hf3Si2", "contact_structure": "U₃Si₂ type", "contact_space_group": "P4/mbm", "spin": "none, so any magnetic order is left out", "terminating_element": null, "segregated_element": null, "method": "Periodic cells of alternating semiconductor and contact, each with two interfaces and its own orientation of the contact, which takes the strain. The learned potential PET-MAD chose each cell's endings and arrangement. Our DFT code then relaxed all but the semiconductor's middle in r²SCAN (PAW, 480 eV). A barrier joins r²SCAN's Fermi level to the bulk's HSE06 band edges through the electrostatic potential in that middle, with spin–orbit coupling in the valence edge. It and the interface energy are means of the cell's two interfaces. The interface energy is against the bulk semiconductor and the strained contact, whose strain energy is the learned potential's, at the chemical potentials given, which are in the middle of any range that is left free, and against the pure element for any added atoms. That with no reservoir has each cell at the potentials that favour it least, of those that the two crystals allow. A relaxation has settled once its forces are under 0.12 eV/Å and the next step promises under 0.03 eV, or once they are under 0.35 eV/Å and two steps have gained under 0.03 eV.", "check_against_measurements": {"summary": "The calculated electron barriers were compared with 84 published values, for cleanly laid metals and a few silicides on 16 semiconductors, and their difference between two semiconductors under one contact was 0.42 eV off (root mean square), or 0.38 eV without two partly finished cases. Diamond, SiC, GaN and ZnO were then set aside, as their barriers had been 0.6 to 1.2 eV off in separate checks of changing the contact, and on the other eleven it was 0.30 eV off, against 0.58 eV for predicting none, with barriers that were 0.16 eV too low on average, and nearly 0.4 eV on ZnS, ZnTe and CdTe. The difference between two contacts on one III–V crystal was worse than predicting none, and so was that between two nitrides or other such compounds on Si or Ge. On Ge, counting a later comparison, six of the seven contacts that were calculated under 0.35 eV measure 0.49 to 0.60. The ordered alloys, InAs, GaSb, AlSb, AlP, BP, BAs, BeTe, CdSe, the polar faces of CdS, compound contacts on any of these but Si and Ge, hole barriers, interface energies and the effect of changing the face are unchecked.", "properties": {"electron barrier": {"bar": "missed, with an error in a change of 0.42 eV, against a bar of 0.40 and 1.50 for predicting no change, once two partly finished cases are counted", "least_change_taken_as_resolved": "0.45 eV"}}, "failed": {"a barrier's change between two contacts on one III–V crystal": "an error in a change of 0.22 eV, against a bar of 0.40 and 0.17 for predicting no change", "a barrier's change between two nitrides or other such compounds on Si or Ge": "an error in a change of 0.36 eV, against a bar of 0.40 and 0.26 for predicting no change"}}, "notes": ["every interface is clean and at 0 K; the search lets the outer 3 to 4 Å of each crystal mix, which for a reactive metal can take up most or all of the contact, as that may be only 11 Å thick", "the search is short and can miss the lowest arrangement, and the barriers have no image lowering or band bending", "the k-mesh is shifted to leave out the zone's centre, so states at a band's very edge aren't sampled; a negative barrier means that the Fermi level lies in the band, and its size is rough", "VASP supplied the band edges' small steps from the k-mesh to the true extrema, and the spin–orbit shift"], "caution": "Some of these results are doubtful; see the notes after them.", "electron_barrier_eV": 0.37, "hole_barrier_eV": 0.17, "hse06_band_gap_eV": 0.54, "interface_energy_J_per_m2": 0.58, "interface_energy_with_no_reservoir_J_per_m2": 1.12, "values_are": "means over the cells", "cells_without_a_result": 0, "barrier_standard_error_eV": 0.3, "barrier_standard_error_is": "from the difference between a cell's two interfaces", "chemical_potentials_against_the_elements_eV": {"Ga": -0.23, "Sb": -0.23, "Hf": -0.7, "Si": -1.05}, "cells": [{"contact_face": "(001)", "contact_strains_percent": [-2.1, -2.1], "area_angstrom2": 94.0, "formula": "Ga40Hf45Sb40Si24", "electron_barrier_eV": 0.37, "hole_barrier_eV": 0.17, "interface_energy_J_per_m2": 0.58, "rough_electron_barriers_at_the_semiconductors_upper_and_lower_faces_from_the_field_in_its_middle_eV": [0.66, 0.07], "depth_of_the_deepest_atom_whose_bonding_differs_from_the_bulks_angstrom": 3.5, "k_mesh": [4, 4, 1], "largest_force_eV_per_angstrom": 0.074, "relaxation_settled": true, "thickest_mixed_layer_angstrom": 1.5, "contact_atoms": 69, "contact_atoms_over_3.6_angstrom_from_the_semiconductors": 45, "structure_from_the_learned_potential": {"lattice_angstrom": [[4.336, 8.672, 0.0], [-8.672, 4.336, 0.0], [2.109, -6.459, 36.404]], "species": ["Hf", "Hf", "Hf", "Si", "Si", "Si", "Si", "Si", "Si", "Si", "Si", "Hf", "Hf", "Hf", "Hf", "Hf", "Hf", "Hf", "Hf", "Hf", "Ga", "Ga", "Ga", "Sb", "Ga", "Sb", "Sb", "Sb", "Ga", "Ga", "Ga", "Ga", "Ga", "Ga", "Sb", "Sb", "Sb", "Sb", "Sb", "Ga", "Ga", "Ga", "Ga", "Ga", "Sb", "Sb", "Sb", "Sb", "Sb", "Ga", "Ga", "Ga", "Ga", "Ga", "Sb", "Sb", "Sb", "Sb", "Sb", "Ga", "Ga", "Ga", "Ga", "Ga", "Sb", "Sb", "Sb", "Sb", "Sb", "Ga", "Ga", "Ga", "Ga", "Ga", "Sb", "Sb", "Sb", "Sb", "Sb", "Ga", "Ga", "Ga", "Ga", "Ga", "Sb", "Sb", "Sb", "Sb", "Sb", "Ga", "Ga", "Sb", "Hf", "Sb", "Sb", "Ga", "Sb", "Ga", "Sb", "Sb", "Ga", "Hf", "Hf", "Hf", "Hf", "Hf", "Hf", "Hf", "Hf", "Si", "Si", "Si", "Si", "Si", "Hf", "Hf", "Si", "Si", "Si", "Hf", "Hf", "Hf", "Hf", "Hf", "Hf", "Hf", "Hf", "Hf", "Hf", "Si", "Si", "Si", "Si", "Si", "Si", "Si", "Si", "Hf", "Hf", "Hf", "Hf", "Hf", "Hf", "Hf", "Hf", "Hf", "Hf", "Hf", "Hf"], "cartesian_positions_angstrom": [[2.219, 6.532, -13.908], [0.042, 2.186, -13.894], [-2.127, 8.693, -13.869], [-0.519, 6.517, -13.859], [-6.454, 8.161, -13.864], [-1.592, 4.349, -13.843], [-4.291, 7.078, -13.839], [2.212, 9.217, -13.849], [-3.734, 10.862, -13.837], [0.044, 10.299, -13.813], [-6.99, 4.358, -13.819], [-4.294, 4.35, -13.802], [0.377, 8.238, -12.061], [0.437, 4.74, -12.067], [-2.442, 2.517, -12.028], [-2.536, 6.203, -12.024], [-6.091, 6.191, -12.008], [-1.746, 11.178, -12.002], [-4.636, 9.114, -12.025], [4.008, 8.334, -12.028], [0.097, 2.255, -11.038], [2.153, 6.476, -10.965], [-4.263, 4.296, -10.924], [-2.038, 8.642, -10.494], [-6.456, 8.297, -9.951], [-1.653, 4.359, -9.848], [2.11, 9.096, -9.798], [-6.844, 4.419, -9.746], [-4.255, 6.949, -9.775], [-4.042, 10.596, -9.737], [-0.176, 8.618, -8.472], [-4.225, 4.223, -8.341], [0.534, 4.415, -8.29], [4.117, 8.764, -7.994], [-0.021, 10.746, -6.881], [-4.302, 6.551, -7.038], [-4.328, 10.671, -7.0], [-0.001, 2.34, -6.765], [0.016, 6.54, -6.875], [2.168, 6.504, -5.366], [-2.168, 2.168, -5.366], [-2.168, 6.504, -5.366], [-2.168, 10.84, -5.366], [-6.504, 6.504, -5.366], [2.168, 8.672, -3.833], [-2.168, 4.336, -3.833], [-2.168, 8.672, -3.833], [-6.504, 4.336, -3.833], [-6.504, 8.672, -3.833], [-4.336, 8.672, -2.3], [0.0, 0.0, -2.3], [0.0, 4.336, -2.3], [0.0, 8.672, -2.3], [-4.336, 4.336, -2.3], [-4.336, 10.84, -0.766], [0.0, 2.168, -0.766], [0.0, 6.504, -0.766], [0.0, 10.84, -0.766], [-4.336, 6.504, -0.766], [-2.168, 6.504, 0.766], [-2.168, 10.84, 0.766], [-6.504, 6.504, 0.766], [2.168, 6.504, 0.766], [-2.168, 2.168, 0.766], [-2.168, 8.672, 2.3], [-6.504, 4.336, 2.3], [-6.504, 8.672, 2.3], [2.168, 8.672, 2.3], [-2.168, 4.336, 2.3], [0.0, 4.336, 3.833], [0.0, 8.672, 3.833], [-4.336, 4.336, 3.833], [-4.336, 8.672, 3.833], [0.0, 0.0, 3.833], [0.0, 6.504, 5.366], [0.0, 10.84, 5.366], [-4.336, 6.504, 5.366], [-4.336, 10.84, 5.366], [0.0, 2.168, 5.366], [-6.506, 6.552, 6.947], [2.173, 6.526, 6.89], [-2.171, 2.028, 6.925], [-2.183, 6.517, 6.908], [-2.174, 10.87, 6.923], [-2.43, 8.695, 8.409], [2.576, 8.594, 8.478], [-6.224, 8.706, 8.465], [-6.178, 4.388, 8.502], [-2.46, 4.276, 8.479], [0.075, 8.721, 9.046], [0.079, 4.297, 9.451], [-3.766, 10.625, 10.855], [-4.38, 4.482, 10.828], [-0.654, 6.776, 10.96], [-4.614, 7.249, 11.078], [-7.1, 4.42, 11.104], [0.148, 10.348, 11.167], [-1.718, 4.348, 11.302], [-0.025, 2.196, 11.8], [2.194, 6.587, 11.92], [-2.19, 8.778, 12.308], [-2.617, 6.196, 13.213], [-1.781, 11.332, 13.222], [0.428, 4.738, 13.261], [-6.142, 6.077, 13.265], [-4.695, 9.11, 13.301], [3.899, 8.402, 13.304], [-2.542, 2.671, 13.307], [0.332, 8.347, 13.317], [-6.513, 8.163, 15.067], [-0.566, 6.552, 15.066], [-3.8, 10.912, 15.077], [-1.633, 4.408, 15.083], [2.146, 9.294, 15.087], [-0.014, 2.234, 15.098], [-2.184, 8.734, 15.106], [-0.027, 10.381, 15.095], [-4.35, 7.085, 15.096], [-7.067, 4.398, 15.098], [-4.348, 4.396, 15.126], [2.152, 6.564, 15.142], [0.416, 4.722, 16.95], [-1.762, 11.235, 16.969], [3.893, 8.412, 16.956], [-2.602, 6.237, 16.967], [-2.507, 2.662, 16.959], [-4.676, 9.158, 16.948], [-6.192, 6.138, 16.962], [0.308, 8.307, 16.95], [-6.506, 8.188, 18.823], [0.002, 10.353, 18.826], [-1.626, 4.412, 18.827], [-3.81, 10.913, 18.824], [2.138, 9.283, 18.822], [-4.364, 7.117, 18.827], [-7.074, 4.387, 18.828], [-0.557, 6.554, 18.827], [2.152, 6.566, 18.819], [-4.35, 4.4, 18.831], [-0.015, 2.231, 18.826], [-2.183, 8.733, 18.83], [0.424, 4.731, 20.705], [-1.765, 11.233, 20.682], [3.881, 8.404, 20.693], [-2.598, 6.24, 20.689], [-2.5, 2.659, 20.693], [-4.69, 9.161, 20.696], [-6.195, 6.147, 20.687], [0.324, 8.303, 20.701]]}, "structure_relaxed_in_r2scan": {"lattice_angstrom": [[4.336, 8.672, 0.0], [-8.672, 4.336, 0.0], [2.101, -6.453, 36.353]], "species": ["Hf", "Hf", "Hf", "Si", "Si", "Si", "Si", "Si", "Si", "Si", "Si", "Hf", "Hf", "Hf", "Hf", "Hf", "Hf", "Hf", "Hf", "Hf", "Ga", "Ga", "Ga", "Sb", "Ga", "Sb", "Sb", "Sb", "Ga", "Ga", "Ga", "Ga", "Ga", "Ga", "Sb", "Sb", "Sb", "Sb", "Sb", "Ga", "Ga", "Ga", "Ga", "Ga", "Sb", "Sb", "Sb", "Sb", "Sb", "Ga", "Ga", "Ga", "Ga", "Ga", "Sb", "Sb", "Sb", "Sb", "Sb", "Ga", "Ga", "Ga", "Ga", "Ga", "Sb", "Sb", "Sb", "Sb", "Sb", "Ga", "Ga", "Ga", "Ga", "Ga", "Sb", "Sb", "Sb", "Sb", "Sb", "Ga", "Ga", "Ga", "Ga", "Ga", "Sb", "Sb", "Sb", "Sb", "Sb", "Ga", "Ga", "Sb", "Hf", "Sb", "Sb", "Ga", "Sb", "Ga", "Sb", "Sb", "Ga", "Hf", "Hf", "Hf", "Hf", "Hf", "Hf", "Hf", "Hf", "Si", "Si", "Si", "Si", "Si", "Hf", "Hf", "Si", "Si", "Si", "Hf", "Hf", "Hf", "Hf", "Hf", "Hf", "Hf", "Hf", "Hf", "Hf", "Si", "Si", "Si", "Si", "Si", "Si", "Si", "Si", "Hf", "Hf", "Hf", "Hf", "Hf", "Hf", "Hf", "Hf", "Hf", "Hf", "Hf", "Hf"], "cartesian_positions_angstrom": [[2.229, 6.515, -13.897], [0.052, 2.173, -13.844], [-2.118, 8.69, -13.854], [-0.51, 6.508, -13.853], [-6.445, 8.142, -13.857], [-1.584, 4.345, -13.824], [-4.279, 7.06, -13.842], [2.222, 9.215, -13.83], [-3.738, 10.852, -13.812], [0.052, 10.302, -13.788], [-6.986, 4.347, -13.805], [-4.285, 4.344, -13.784], [0.399, 8.209, -12.046], [0.471, 4.716, -12.06], [-2.433, 2.538, -11.999], [-2.545, 6.217, -12.008], [-6.075, 6.181, -12.001], [-1.737, 11.184, -11.978], [-4.625, 9.073, -12.008], [3.986, 8.318, -11.991], [0.107, 2.238, -11.002], [2.173, 6.473, -10.955], [-4.266, 4.293, -10.892], [-2.008, 8.654, -10.492], [-6.416, 8.327, -9.956], [-1.601, 4.436, -9.852], [2.037, 9.196, -9.792], [-6.929, 4.472, -9.75], [-4.279, 6.958, -9.792], [-4.051, 10.607, -9.778], [-0.201, 8.597, -8.446], [-4.2, 4.194, -8.344], [0.607, 4.402, -8.27], [4.025, 8.758, -8.014], [-0.03, 10.726, -6.878], [-4.302, 6.535, -7.044], [-4.336, 10.684, -7.016], [-0.005, 2.327, -6.782], [0.019, 6.514, -6.862], [2.168, 6.504, -5.366], [-2.168, 2.168, -5.366], [-2.168, 6.504, -5.366], [-2.168, 10.84, -5.366], [-6.504, 6.504, -5.366], [2.168, 8.672, -3.833], [-2.168, 4.336, -3.833], [-2.168, 8.672, -3.833], [-6.504, 4.336, -3.833], [-6.504, 8.672, -3.833], [-4.336, 8.672, -2.3], [0.0, 0.0, -2.3], [0.0, 4.336, -2.3], [0.0, 8.672, -2.3], [-4.336, 4.336, -2.3], [-4.336, 10.84, -0.766], [0.0, 2.168, -0.766], [0.0, 6.504, -0.766], [0.0, 10.84, -0.766], [-4.336, 6.504, -0.766], [-2.168, 6.504, 0.766], [-2.168, 10.84, 0.766], [-6.504, 6.504, 0.766], [2.168, 6.504, 0.766], [-2.168, 2.168, 0.766], [-2.168, 8.672, 2.3], [-6.504, 4.336, 2.3], [-6.504, 8.672, 2.3], [2.168, 8.672, 2.3], [-2.168, 4.336, 2.3], [0.0, 4.336, 3.833], [0.0, 8.672, 3.833], [-4.336, 4.336, 3.833], [-4.336, 8.672, 3.833], [0.0, 0.0, 3.833], [0.0, 6.504, 5.366], [0.0, 10.84, 5.366], [-4.336, 6.504, 5.366], [-4.336, 10.84, 5.366], [0.0, 2.168, 5.366], [-6.511, 6.574, 6.943], [2.165, 6.541, 6.871], [-2.167, 2.024, 6.916], [-2.171, 6.532, 6.908], [-2.176, 10.888, 6.937], [-2.42, 8.701, 8.431], [2.611, 8.596, 8.482], [-6.183, 8.741, 8.45], [-6.259, 4.414, 8.521], [-2.452, 4.272, 8.463], [0.104, 8.706, 9.024], [0.1, 4.33, 9.375], [-3.735, 10.631, 10.868], [-4.377, 4.461, 10.816], [-0.656, 6.736, 10.963], [-4.619, 7.217, 11.103], [-7.088, 4.411, 11.131], [0.21, 10.335, 11.173], [-1.74, 4.318, 11.28], [-0.002, 2.202, 11.845], [2.187, 6.576, 11.962], [-2.185, 8.771, 12.328], [-2.627, 6.184, 13.216], [-1.763, 11.321, 13.219], [0.408, 4.74, 13.268], [-6.132, 6.066, 13.27], [-4.685, 9.107, 13.3], [3.91, 8.39, 13.296], [-2.535, 2.673, 13.318], [0.333, 8.341, 13.306], [-6.515, 8.171, 15.07], [-0.575, 6.556, 15.091], [-3.787, 10.9, 15.094], [-1.644, 4.415, 15.097], [2.155, 9.284, 15.088], [-0.009, 2.228, 15.114], [-2.179, 8.727, 15.143], [-0.025, 10.377, 15.102], [-4.345, 7.085, 15.104], [-7.051, 4.384, 15.108], [-4.345, 4.391, 15.164], [2.153, 6.562, 15.119], [0.41, 4.723, 16.953], [-1.772, 11.231, 16.973], [3.9, 8.399, 16.953], [-2.594, 6.232, 16.974], [-2.506, 2.642, 16.956], [-4.691, 9.146, 16.945], [-6.195, 6.157, 16.961], [0.315, 8.31, 16.948], [-6.51, 8.189, 18.821], [-0.002, 10.352, 18.816], [-1.629, 4.406, 18.817], [-3.817, 10.904, 18.81], [2.141, 9.273, 18.81], [-4.362, 7.118, 18.82], [-7.073, 4.391, 18.817], [-0.557, 6.553, 18.816], [2.151, 6.56, 18.796], [-4.351, 4.399, 18.817], [-0.014, 2.23, 18.826], [-2.18, 8.734, 18.82], [0.407, 4.73, 20.69], [-1.782, 11.23, 20.66], [3.894, 8.396, 20.662], [-2.587, 6.229, 20.678], [-2.499, 2.641, 20.668], [-4.694, 9.155, 20.681], [-6.19, 6.164, 20.676], [0.322, 8.301, 20.67]]}}], "notes_on_the_results": {"notes": ["at electron barriers under 0.20 eV the Fermi level is inside r²SCAN's own conduction band, whose electrons may hold the barrier up", "at hole barriers under −0.07 eV the Fermi level is inside r²SCAN's own valence band, whose holes may hold the barrier up", "in its cell the two crystals have mixed, so the interface isn't abrupt: the barrier there is that of the mixed layer found, and not of the contact's own crystal and face, and the interface energy includes the heat of that reaction, as far as this thin cell and short search let it go", "the search could add or remove atoms at the chemical potentials given, as if from a reservoir, and the interface energy includes what that gained; had the two crystals been their only source, with pure elements left over, the same cells would give 1.12 J/m², or less if those elements reacted in turn", "the calculated gap is 0.2 to 0.4 eV narrower than the measured one"]}, "run_times": ["structure search with the learned potential PET-MAD, 2 runs (149 to 150 atoms): 574 to 664 s each on 16 vCPUs (Intel Xeon).", "r²SCAN relaxation in our DFT code (149 atoms): 316 s on 16 vCPUs (Intel Xeon).", "r²SCAN single point in our DFT code (149 atoms): 899 s on 60 vCPUs (AMD EPYC)."]}